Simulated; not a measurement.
{"formula": "La3Pt2Cu4", "space_group": "C2/m", "property": "Bader charges", "method": {"name": "r²SCAN, with Bader's analysis of the density", "program": "our DFT code", "known_error": "In our tests on over 100 crystals, our DFT code's and VASP's mean charges of an element differed by 0.01 e in the median, and by about 0.3 e at most, in perchlorates, where our DFT code's match a calculation with all the electrons."}, "notes": ["Sites are numbered by element in the order of the structure's list, and are given only where an element's atoms differ by 0.05 e or more.", "A Bader charge is not an oxidation state: in a salt it's usually smaller, and in an alloy it also counts how the atoms share the space.", "Our own script averages the atoms' charges, and gives any maximum of the density on a bond between two like atoms of a non-metal or metalloid to those atoms.", "Electrons between the atoms, as in an electride, count as an atom's unless the density has a maximum there.", "The values leave out spin–orbit coupling."], "values": {"mean_charges_e": {"La": 1.55, "Pt": -1.42, "Cu": -0.46}, "charges_of_unlike_sites_e": {"Cu1": -0.4, "Cu2": -0.51}, "mean_basin_volumes_Å3": {"La": 21.7, "Pt": 27.0, "Cu": 18.1}}, "structure": {"cell": {"a": 11.011, "b": 4.258, "c": 8.583, "beta": 108.15}, "sites": [["La", "2a", 0, 0, 0], ["La", "4i", 0.3273, 0, 0.339], ["Pt", "4i", 0.388, 0, 0.7275], ["Cu", "4i", 0.0443, 0, 0.3883], ["Cu", "4i", 0.2742, 0, 0.9475]], "relaxed_in": "r²SCAN", "starting_structure": "a calculated one from the Alexandria database"}, "ground_state": {"method": "r²SCAN", "program": "our DFT code", "energy_above_hull_meV_per_atom": 37, "magnetic_order": "none"}, "run_times": {"this_property": ["Our DFT code, r²SCAN single point with Bader charges (9 atoms, 480 k-points): 17 s on 16 vCPUs (AMD EPYC)."]}}